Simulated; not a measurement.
{"formula": "Na2LaCeSn2", "space_group": "P-6m2", "property": "band gap", "method": {"name": "HSE06, without phonons or spin–orbit coupling", "program": "dft", "known_error": "In our tests HSE06 closed several narrow gaps, of up to 0.3 eV, and an optical one of 0.75 eV. A zero can also be false where the real crystal has a lower symmetry."}, "notes": ["The remaining notes are on the crystal's structure and ground state.", "r²SCAN leaves the 4f electron of trivalent Ce at the Fermi level, which can make an insulator a metal. A partly filled 4f shell has several states in r²SCAN, and a calculation can end in one that is up to 0.1 eV per atom above the lowest.", "r²SCAN can give a metal moments that are too large, or that the real one lacks, and can choose the wrong order."], "caution": "Some of these results are doubtful; see the notes after them.", "values": {"band_gap_eV": 0.0}, "structure": {"cell": {"a": 5.594, "c": 6.68}, "sites": [["Na", "2g", 0, 0, 0.2531], ["La", "1c", "1/3", "2/3", 0], ["Ce", "1f", "2/3", "1/3", 0.5], ["Sn", "1d", "1/3", "2/3", 0.5], ["Sn", "1e", "2/3", "1/3", 0]], "relaxed_in": "r²SCAN", "starting_structure": "a calculated one from the Open Quantum Materials Database"}, "ground_state": {"method": "r²SCAN", "program": "dft", "energy_above_hull_meV_per_atom": 13, "band_gap_eV": 0.0, "band_gap_with_spin_orbit_eV": 0.0, "magnetic_order": "antiferromagnetic", "kind_of_order_is_decided_in_this_method": false}, "notes_on_the_results": {"notes": ["HSE06's state is the lower of two that were found with the d or f orbitals filled differently, by 17 meV per atom.", "The remaining notes are on the crystal's structure and ground state.", "The magnetic order is undecided, since the lowest states are too close to rank with confidence.", "Spin–orbit coupling takes the ground state's density of states at the Fermi level from 0.16 to 0.19 per eV per atom."]}, "run_times": {"this_property": ["HSE06 single point with band energies (12 atoms, 45 k-points, bands at 9 k-points, spin-polarised): 17 min on 16 vCPUs (AMD EPYC).", "HSE06 single point with band energies (12 atoms, 45 k-points, bands at 9 k-points, spin-polarised): 9.5 min on 32 vCPUs (AMD EPYC).", "PBEsol+U single point, 3 runs (12 atoms, 16 k-points, spin-polarised): 23 to 78 s each on 4 vCPUs (Intel Xeon), summing to 2.5 min.", "PBEsol+U search for the lowest filling of the orbitals (12 atoms, 16 k-points, spin-polarised, light settings): 79 s on 4 vCPUs (Intel Xeon).", "Together these used 9.9 vCPU-hours."]}}